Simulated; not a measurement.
{"formula": "HfSn2", "space_group": "P6_222", "property": "surface energy and work function", "of": {"face": "(1 0 -1 0)", "terminations": ["Hf, with 2 Sn at 0.80 Å beneath it as cut", "2 Sn, with Sn at 0.80 Å beneath it as cut"]}, "method": {"name": "r²SCAN on a slab", "program": "dft", "known_error": "In our r²SCAN tests, work functions were 0.2 eV too low on average and up to 0.7 (37 faces of 16 crystals), and five elements' mean surface energies within 21% of measurement; compounds' are untested."}, "notes": ["The surface stress is rough: in our test on one face of a metal, it went from 0.8 to 1.9 N/m with the mesh and the thickness.", "The cut breaks 21.4 Hf–Sn (3.00 to 3.18 Å), 16.7 Sn–Sn (3.00 to 3.19 Å) and 4.8 Hf–Hf (3.75 Å) bonds per nm², for the two new faces together.", "The slab's two sides differ, so its energy and stress are their means, and any pair of numbers is in the order of the terminations.", "The slab is bare and stoichiometric. A learned potential (PET-OMat) chose its cut and starting positions, from which r²SCAN relaxed it, with its middle held. A reconstruction may have been missed, and no other thickness was tried.", "The values leave out spin–orbit coupling."], "values": {"mean_surface_energy_J_per_m2": 1.2, "work_function_eV": [3.65, 4.24], "mean_tensile_surface_stress_averaged_over_directions_N_per_m": 0.7, "outer_atoms_move_out_from_slab_middle_A": [{"Hf": -0.47}, {"Sn": -0.12}]}, "structure": {"cell": {"a": 5.505, "c": 7.637}, "sites": [["Hf", "3c", 0.5, 0, 0], ["Sn", "6i", 0.1673, 0.3346, 0]], "relaxed_in": "r²SCAN", "starting_structure": "a calculated one from the Materials Project", "slab": {"atoms": 27, "thickness_A": 14.3, "surface_cell": {"a": 5.5, "b": 7.64, "gamma": 90.0}}}, "ground_state": {"method": "r²SCAN", "program": "dft", "energy_above_hull_meV_per_atom": 0, "magnetic_order": "none"}, "notes_on_the_results": {"notes": ["Another cut of this face gives 1.17 J/m²."]}, "run_times": {"this_property": ["The learned potential PET-OMat, first guess at the structure, which DFT may not use (9 atoms): 8 s on 4 vCPUs (AMD EPYC).", "The learned potential PET-OMat, screening and relaxations of candidate slabs, 3 runs (at most 112 atoms): from 41 s (1 face) to 3.7 min (14 faces) on 16 vCPUs (AMD EPYC), summing to 5.2 min.", "r²SCAN relaxation in a fixed cell, 4 runs (cell with vacuum): from 34 s (18 atoms, 49 k-points, 5 steps) to 2.0 min (54 atoms, 21 k-points, 6 steps) on 16 vCPUs (AMD EPYC), summing to 5.0 min.", "r²SCAN single point, 6 runs: from 26 s (18 atoms, 100 k-points, cell with vacuum) to 2.0 min (54 atoms, 40 k-points, cell with vacuum) on 16 vCPUs (AMD EPYC), summing to 7.0 min.", "r²SCAN single point, 2 runs (9 atoms): 28 s (900 k-points) and 2.1 min (1,120 k-points) on 4 vCPUs (AMD EPYC).", "Together these used 4.8 vCPU-hours.", "These runs were for 4 cuts of its faces together."]}}